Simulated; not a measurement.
{"formula": "KMgF3", "space_group": "Pm-3m", "property": "point defect", "of": {"defect": "K vacancy"}, "method": {"name": "r²SCAN supercell at one k-point, searched from several starting structures in PBEsol, corrected for its size, and set against HSE06's band edges", "program": "VASP 6.6.1, with our DFT code for the band edges and the permittivity, and pydefect 0.10.1 for the correction"}, "notes": ["Charges from +1 to −1 were calculated, in a supercell of 60 atoms whose images lie 9.8 Å apart. There, at one mean-value k-point, away from Γ, VASP relaxed six defect structures with PBEsol, and then, with r²SCAN, the best at each charge that the defect held. A relaxation stops, often at its first step in the second functional, once it is predicted to gain under 4 meV more in the first or 8 meV in the second, and that gain is counted. One that runs out of steps may have up to 50 meV left. The size correction (after Kumagai and Oba) uses a static permittivity of 6.2.", "The remaining notes are on the crystal's structure and ground state.", "The gap of a halide in r²SCAN is typically 25 to 35% too narrow, by our tests."], "caution": "Some of these results are doubtful; see the notes after them.", "structure": {"cell": {"a": 3.981}, "sites": [["K", "1a", 0, 0, 0], ["Mg", "1b", 0.5, 0.5, 0.5], ["F", "3c", 0, 0.5, 0.5]], "relaxed_in": "r²SCAN", "starting_structure": "a measured one from the Crystallography Open Database"}, "values": {"stable_charges": null, "transition_levels": null, "formation_energy_with_fermi_level_at_valence_band_top_eV": null, "formation_energy_with_fermi_level_in_mid_gap_eV": null}, "ground_state": {"method": "r²SCAN", "program": "our DFT code", "energy_above_hull_meV_per_atom": 0, "magnetic_order": "none"}, "notes_on_the_results": {"notes": ["The band edges are HSE06's, by our DFT code, 9.6 eV apart. Aligned by the mean electrostatic potential, HSE06's valence-band top lies 1.09 eV below r²SCAN's, and its conduction-band bottom 0.22 eV above r²SCAN's, whose gap is 8.30 eV with the supercell's settings. Unless it is said below, a deep level stays put while those edges move, so its depth changes by that edge's shift.", "The defect's levels aren't settled, since at a charge of +1 a run didn't finish or didn't settle.", "The study goes on without counting those runs of the defect, so none of the numbers below is settled. That leaves no calculated state at a charge of +1, though one there may be stable. It may lie far lower, so any formation energy below may be far too high, and any charge beyond those that were calculated is a guess. As the Fermi level rises through the gap, the defect's charge goes from 0 to −1. (0/−1) lies 2.15 eV above the valence-band top and 7.45 eV below the conduction-band bottom: its hole traps itself on a single F (one with 3 K and 2 Mg neighbours). That comes from the closed shell's own orbital, counted from the band edge, which avoids the self-interaction that spreads such a carrier. This level moves with that edge, so HSE06's shift is no part of its depth.", "At a charge of −1, its 12 nearest F (at first 2.81 Å away) move about 0.05 Å outwards. At a charge of 0 the defect has the trapped hole. 91% of its orbital is on one F. The F's 2 bonds to Mg, of 1.97 Å, lengthen by 0.21 Å, and its 3 bonds to K, of 2.74 to 2.79 Å, lengthen by between 0.11 and 0.32 Å. The F moves 0.22 Å relative to those neighbours.", "Formation energy, not settled: −1.40 eV with the Fermi level in mid-gap (1.25 eV at the valence-band top and −6.21 eV at the conduction-band bottom), under the conditions of growth that favour the defect most, with a chemical potential, counted from the element at 0 K, of −5.29 eV for K, in equilibrium with F₂ gas at 1000 K and 1 bar and solid MgF₂ from the Materials Project. Under the conditions that favour it least, it costs 5.29 eV more. Where the energy is below zero, the defect would form until it had moved the Fermi level.", "At a charge of 0 the defect can capture an electron from the conduction-band bottom, which frees 7.45 eV. Its luminescence isn't settled, since its levels aren't, so these numbers are only for information. The atoms then move, by 2.7 amu^½ Å in mass-weighted distance, and give 1.86 eV to phonons, so the emission peaks at 5.59 eV. Of that relaxation, 0.72 eV is the correction for the cell's size, mostly for the ions' polarisation beyond it. The motion and its forces are only those within the cell. By the forces that set off that motion, the phonons' mean energy is 47 meV, and so the Huang–Rhys factor is 40. That makes the band 0.70 eV wide at half its height in the cold, and 0.82 eV at 300 K. The two states' parabolas cross 4.2 eV up, which is the classical barrier to capture without light. Any error in HSE06's gap passes into these energies.", "At a charge of +1 at least one starting structure didn't settle, or rearranged the whole cell, and is left out."], "on_the_method": {"known_error": "This sort of defect wasn't checked systematically, but donors' levels deeper than 0.1 eV were 0.4 eV from measured ones on average, and anion vacancies' 0.6 eV; formation energies were 0.5 eV off for Schottky and Frenkel pairs, nearly all in halides, and a like calculation of neutral oxygen vacancies was 0.8 eV off."}}, "run_times": {"this_property": ["Our DFT code, r²SCAN single point (5 atoms, 128 k-points): 5 s on 4 vCPUs (AMD EPYC).", "Our DFT code, HSE06 single point with band energies (5 atoms, 5×5×5 k-mesh, bands at 1 k-point): 14 s on 16 vCPUs (AMD EPYC).", "Our DFT code, r²SCAN single point with band energies (5 atoms, 250 k-points, bands at 4 k-points): 5 s on 4 vCPUs (AMD EPYC).", "Our DFT code, r²SCAN DFPT Γ-point phonons, permittivity and Born charges with their ground state (5 atoms, 128 k-points, further k-points of its own for the field's response): 13 s on 4 vCPUs (AMD EPYC).", "pydefect, finite-size charge corrections, 10 runs: 2 to 3 s each on 4 vCPUs (AMD EPYC), summing to 27 s.", "Its runs, timed or not, include those on the perfect crystal, and any on an element, but not those behind its hull of competing phases."]}}